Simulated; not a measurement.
{"formula": "GeSi3", "space_group": "P-4m2", "property": "a dopant's or impurity's charge states, levels and formation energy", "of": {"defect": "Hf on Ge's site"}, "series": ["Guests on Ge's site in GeSi3 (P-4m2)", "Hf on Ge's site in different crystals"], "results": {"r²SCAN": {"method": {"name": "r²SCAN supercell at one k-point, searched from several starting structures in PBEsol, corrected for its size, and set against HSE06's band edges, with the energies of the states that are stable or nearly so from a larger supercell of 96 atoms at four k-points", "program": "VASP 6.6.1 for the supercells and the alignment of the band edges, and our DFT code for the host's permittivities, gap in HSE06 and competing phases, with our own scripts for the search, the relaxations and the size correction", "known_error": "As it's run here, against 33 measured levels of 4d and 5d metals on a site (21 in Si or Ge), this method was 0.18 eV off on average, or 14% of the gap (35% at worst), and mostly too high, where guessing mid-gap is 26% off. Any that it didn't find in the gap (5) count as at its edge. That passed our mark. For impurities of all sorts it missed our pass mark in Ge, since it lacked over a fifth of the levels and it often mistook the change from one guest to another: 29 levels were 24% of the gap off on average, and mostly too high. The tests of the method as it's run here weren't blind: the calculation, and our rules for which values count, were refined after results on those cases had been seen, though nothing was fitted to them. Formation energies were checked only for 8 interstitial 3d metals in Si, and were 0.43 eV (16%) from measured ones on average, and mostly too low.", "formation_energies": "They are VASP's, all shifted by under 0.01 eV, which is our DFT code's difference from it on single points at a charge of 0, each with its own elements. That is because VASP's PAW files here are lighter."}, "values": {"host_band_gap_in_HSE06_eV": 0.92, "stable_charges": [0], "transition_levels": [], "formation_energy_with_fermi_level_at_valence_band_top_eV": {"+1": 4.36, "0": 4.09, "-1": 5.36}, "formation_energy_with_fermi_level_in_mid_gap_eV": 4.09, "growth_for_these_energies": {"favours_the_defect": "most", "chemical_potentials_from_elements_at_0_K_eV": {"Hf": -1.72, "Ge": 0.0}, "in_equilibrium_with": ["the phases into which the crystal would decompose, in its place", "elemental Ge", "elemental Si", "solid HfSi from the Materials Project"]}}, "bader_charges": {"method": "Bader's partition of r²SCAN's density in our DFT code, on VASP's structures and spins, in units of e. They are usually much smaller than formal charges.", "doubt": "For this defect, or for many in silicon, our DFT code warned of the partition, or left some electrons in basins without a nucleus. So all these charges may be far off.", "by_the_cell's_charge": {"0": {"guest": 1.51, "atom_that_it_replaces": -0.37, "nearest_neighbours": [{"element": "Si", "count": 4, "mean_charge": -0.29, "in_the_perfect_crystal": 0.16}]}}}, "second_code": {"method": "Our DFT code repeated the stable states in r²SCAN as single points on VASP's structures and spins, with its own PAW files and its own energies of the elements. It then searched each for a lower electronic state, with the spin free and the atoms held. The structures, the band edges, any change in a larger supercell and any hydrogen-like estimate are taken from the first calculation, so those aren't checked.", "formation_energy_from_the_elements_in_mid_gap": {"VASP_eV": 2.38, "dft_eV": 2.37, "difference_as_percent": -0.2}, "search_by_charge": {"0": "It found no state more than 0.05 eV lower."}}}, "HSE06": {"method": {"name": "HSE06 supercell at one k-point, with the atoms relaxed from where r²SCAN left them after a search in PBEsol, and corrected for its size, with r²SCAN's changes of energy in a larger supercell of 96 atoms at four k-points", "program": "Our DFT code, after the semilocal runs in VASP 6.6.1, with our own scripts for the search, the relaxations and the size correction", "known_error": "As it's run here, against 33 measured levels of 4d and 5d metals on a site (21 in Si or Ge), this method was 0.12 eV off on average, or 10% of the gap (32% at worst), and mostly too high, where guessing mid-gap is 26% off. Any that it didn't find in the gap (6) count as at its edge. That passed our mark. For impurities of all sorts it missed our pass mark in Ge, since it lacked over a fifth of the levels and it often mistook the change from one guest to another: 30 levels were 24% of the gap off on average, and mostly too high. The tests of the method as it's run here weren't blind: the calculation, and our rules for which values count, were refined after results on those cases had been seen, though nothing was fitted to them."}, "values": {"host_band_gap_eV": 0.91, "stable_charges": [0], "transition_levels": []}}, "DD-RSH-CAM": {"method": {"name": "DD-RSH-CAM supercell at one k-point, with the atoms relaxed from where r²SCAN left them after a search in PBEsol, and corrected for its size, with r²SCAN's changes of energy in a larger supercell of 96 atoms at four k-points", "program": "Our DFT code, after the semilocal runs in VASP 6.6.1, with our own scripts for the search, the relaxations and the size correction", "known_error": "As it's run here, against 31 measured levels of 4d and 5d metals on a site (21 in Si or Ge), this method was 0.17 eV off on average, or 13% of the gap (32% at worst), and mostly too high, where guessing mid-gap is 25% off. Any that it didn't find in the gap (6) count as at its edge. That passed our mark. It gave no value for 2 more. For impurities of all sorts it missed our pass mark in Ge, since it lacked over a fifth of the levels and it often mistook the change from one guest to another: 30 levels were 23% of the gap off on average, and mostly too high. The tests of the method as it's run here weren't blind: the calculation, and our rules for which values count, were refined after results on those cases had been seen, though nothing was fitted to them."}, "values": {"host_band_gap_eV": 0.86, "stable_charges": [0], "transition_levels": []}}}, "agreement": "The functionals r²SCAN, HSE06 and DD-RSH-CAM agree that this defect stays neutral, with no donor or acceptor level. These results aren't independent: the hybrids start from r²SCAN's structures and spins, or from each other's, and try no other charge, and r²SCAN takes HSE06's band edges.", "formation_energy_from_the_elements_in_mid_gap": {"about": "The guest comes from its element at 0 K, and any atom that it replaces returns to its own, so no compound limits their chemical potentials. The Fermi level is in the middle of HSE06's gap, and each method has its own lowest charge there. The elements have r²SCAN's structures and magnetic orders in each method, but for weak moments and moves worth under 0.05 eV, and any change that r²SCAN found in a larger supercell is added in each. Unless it's noted otherwise, the r²SCAN and rev-vdW-DF2 values are VASP's, shifted by our DFT code's difference from it on single points in r²SCAN. The HSE06 value comes from the same code and supercells as its levels, with no dispersion forces. The rev-vdW-DF2 value comes from single points in VASP on r²SCAN's structures and spins, at each charge within 0.5 eV of the lowest in r²SCAN. HSE06's and rev-vdW-DF2's formation energies haven't been checked against measurements. HSE06's value rests on elemental Hf, and a hybrid is poorly suited to a metal with partly filled d bands.", "r²SCAN": {"program": "VASP, shifted towards our DFT code", "charge": 0, "energy_eV": 2.37}, "HSE06": {"program": "our DFT code", "charge": 0, "energy_eV": 2.48, "by_charge_with_fermi_level_at_valence_band_top_eV": {"0": 2.48}}, "rev-vdW-DF2": {"program": "VASP, shifted towards our DFT code", "charge": 0, "energy_eV": 2.5}, "agreement": {"on_the_sign": "they agree", "spread_eV": 0.13, "spread_as_percent_of_the_mean_size": 5}}, "explaining_quantities": {"about": "These are for the first supercell, and the charges that came out stable, except those whose energy is only an estimate. Each functional relaxes from the last one's structure, and stops once it's predicted to gain under 8 meV more (16 in r²SCAN, after its first step), so distances may be a few hundredths of an Å off its own minimum, or still the last one's. One k-point can split bonds that should be equal, by as much as 6% for a soft centre in a narrow gap, and so a splitting of that size doesn't show a real distortion. A guest's move off its site may be false too. Orbitals are Kohn–Sham ones at the supercell's one k-point, which misses the band edges, and count from that functional's own valence-band top with no correction for the cell's charge, so they aren't transition levels. The nearest atoms needn't all be bonded.", "host_band_edges_on_r²SCAN's_structure_with_the_mean_potentials_aligned": {"r²SCAN": {"valence_band_top_eV": 0.0, "conduction_band_bottom_eV": 0.57}, "HSE06": {"valence_band_top_eV": -0.23, "conduction_band_bottom_eV": 0.69}}, "host_static_permittivity_in_r²SCAN_principal_values": [12.4, 12.4, 12.4], "r²SCAN": {"moments_and_shares": "within VASP's atomic spheres", "nearest_atoms_of_the_replaced_atom_Å": {"Si": [2.39, 2.39, 2.4, 2.4]}, "by_charge": {"0": {"nearest_atoms_Å": {"Si": [2.58, 2.58, 2.59, 2.61]}, "guest_off_its_site_Å": 0.1, "largest_move_of_a_host_atom_Å": 0.25, "the_cell's_moment_μB": 0, "highest_filled_orbital": {"eV": -0.27, "percent_on_the_guest": 17}, "lowest_empty_orbital": {"eV": 0.88, "percent_on_the_guest": 47}}}}, "HSE06": {"moments_and_shares": "Hirshfeld's and Voronoi's, in our DFT code", "nearest_atoms_of_the_replaced_atom_Å": {"Si": [2.39, 2.39, 2.4, 2.4]}, "by_charge": {"0": {"no_atom_moved_in_this_functional": true, "nearest_atoms_Å": {"Si": [2.58, 2.58, 2.59, 2.61]}, "guest_off_its_site_Å": 0.1, "largest_move_of_a_host_atom_Å": 0.25, "the_cell's_moment_μB": 0, "highest_filled_orbital": {"eV": -0.32, "percent_on_the_guest": 9}, "lowest_empty_orbital": {"eV": 1.27, "percent_on_the_guest": 18}}}}, "DD-RSH-CAM": {"moments_and_shares": "Hirshfeld's and Voronoi's, in our DFT code", "nearest_atoms_of_the_replaced_atom_Å": {"Si": [2.39, 2.39, 2.4, 2.4]}, "by_charge": {"0": {"nearest_atoms_Å": {"Si": [2.59, 2.59, 2.6, 2.61]}, "guest_off_its_site_Å": 0.09, "largest_move_of_a_host_atom_Å": 0.26, "the_cell's_moment_μB": 0, "highest_filled_orbital": {"eV": -0.3, "percent_on_the_guest": 10}, "lowest_empty_orbital": {"eV": 1.2, "percent_on_the_guest": 17}}}}}, "structure": {"host": {"relaxed_in": "r²SCAN", "relaxed_by": "our DFT code", "cell": {"a": 3.886, "c": 5.493}, "sites": [["Ge", "1a", 0, 0, 0], ["Si", "1c", 0.5, 0.5, 0.5], ["Si", "2g", 0, 0.5, 0.2549]], "starting_structure": "an ordered model of a disordered alloy, made by putting other elements into a structure from the Materials Project or the Crystallography Open Database and relaxing it with the learned potential PET-OMat"}, "defect_in_r²SCAN": {"supercell_vectors_Å": [[-3.886, -7.771, -5.493], [3.886, -7.771, 5.493], [-7.771, 3.886, 5.493]], "the_16_nearest_atoms_from_the_guest_by_charge_Å": {"0": [["Si", -0.05, -2.11, 1.48], ["Si", -0.04, 2.11, 1.48], ["Si", 2.01, -0.02, -1.64], ["Si", -2.05, -0.03, -1.61], ["Ge", 3.83, 0.0, -0.05], ["Ge", -0.03, 3.87, -0.1], ["Si", 1.93, -1.98, 2.72], ["Si", 1.94, 1.98, 2.72], ["Ge", -0.02, -3.89, -0.09], ["Si", -2.01, 1.96, 2.72], ["Ge", -3.92, -0.03, -0.11], ["Si", -2.02, -1.99, 2.72], ["Si", 1.93, 1.95, -2.89], ["Si", -2.0, 1.95, -2.87], ["Si", 1.93, -1.99, -2.89], ["Si", -2.0, -2.0, -2.87]]}}}, "notes": {"on all the methods": ["Charges from +2 to −4 were calculated, in a supercell of 48 atoms whose images lie 10.3 Å apart. There, at one mean-value k-point, away from Γ, VASP relaxed 90 defect structures with PBEsol, and then, with r²SCAN, the best at each charge that the defect held. A relaxation stops, often at its first step in the second functional, once it is predicted to gain under 4 meV more in the first or 8 meV in the second (16 after its first step), and that gain is counted. One that runs out of steps may have up to 50 meV left. The size correction (after Kumagai and Oba) uses a static permittivity of 12.4. Of the structures in PBEsol, 36 began from random distortions, at charges of +2, +1 and 0, and four of these came to no usable end. Where PBEsol left other forms near the best there, the lowest few were relaxed in r²SCAN too. Next, seven in PBEsol began from the best structure of a nearby charge. Of the forms from PBEsol, the best with the guest on its site was also relaxed in r²SCAN, however high it lay, at +2, +1, 0, −1 and −2. That stage lowered the first supercell's own state by 0.20 eV at 0 and 0.52 eV at −1. Since the first supercell's size can decide between close structures, one more of them, at a charge of 0, was relaxed in r²SCAN in a larger one too. So was one that came of relaxing a winner's structure at a nearby charge in the first supercell, at a charge of +1. For the charge 0 such a structure lies 0.14 eV (15% of HSE06's gap) below the earlier choice there, and 0.03 eV below it in the first supercell. It takes that one's place in both cells. A structure that was replaced didn't go on to the hybrids, in which it could be the lower.", "An electron that might trap itself beside it wasn't sought.", "Only the nearest neighbours are listed, so longer bonds may be left out.", "Every value leaves out spin–orbit coupling, which in r²SCAN narrows the host's gap by 0.04 eV (7%). It is strong in the 5d shell of Hf, so any level or spin that involves that shell is less sure.", "The host was relaxed with its symmetry kept. On a coarser k-mesh that both codes took, VASP's gap with the supercell's PAW files differs from our DFT code's in HSE06 by +0.010 eV (+1.1%), and in DD-RSH-CAM by +0.031 eV (+3.5%).", "DD-RSH-CAM's share of exact exchange comes from the electronic permittivity in r²SCAN, and wasn't made self-consistent. Fitted to the screening in the random-phase approximation on r²SCAN's bands, its inverse range is 1.23 Å⁻¹.", "The search can still miss a lower structure. In 91 settled defects of a random sample, twelve further random starting structures at each charge that they held lowered the least energy at some Fermi level by over 0.1 eV in 11, in r²SCAN's first supercell. The median of those falls was 0.4 eV (17% of the gap), and the largest 1.9 eV. Counting unstable charges too, 27 of 424 states fell by over 0.1 eV. This record's values include no such further random structures.", "At a charge of 0, the search's last stage replaced its earlier state, for a gain of under 0.5 eV. That earlier state could still be the lower in a larger supercell or a hybrid.", "To scale any error here, 0.1 eV is 11% of this crystal's gap in HSE06. The tests and other runs of ours that the methods' notes cite mostly used earlier builds of the programs."], "on r²SCAN": ["Aligned by the mean electrostatic potential, HSE06's valence-band top lies 0.23 eV below r²SCAN's, and its conduction-band bottom 0.12 eV above r²SCAN's, whose gap is 0.57 eV with the supercell's settings. Unless it is said below, a deep level stays put while those edges move, so its depth changes by that edge's shift.", "With r²SCAN, VASP also relaxed the states that are stable or nearly so in a larger supercell, of 96 atoms whose images lie 13.5 Å apart, and corrected them likewise. That changed their energies by +0.21 eV at +1 and +0.15 eV at 0. In that cell they and the perfect crystal were last relaxed with four k-points in place of one, which by itself changed their energies by up to 0.07 eV. One more state was run in that cell, but at a charge of −1, a carrier that was held in the first cell didn't stay localised there by our test, which can be too strict, so its energy is less sure. The results include those changes, while the structures are the first cell's. Any other charge takes the change of the nearest one that was repeated, or of that one's earlier structure where the larger cell chose another. Counting from the valence-band top, and with the structures that the larger cell chose, the first cell alone gave no level in the gap. A still larger cell might move the formation energy by up to as much again, either way.", "The defect is neutral at every Fermi level, with no level in the gap. No positive state was found to be stable in the gap (though the crossing (+1/0) lies only 0.27 eV inside the valence band). No negative state was found to be stable in the gap (though the crossing (0/−1) lies only 0.35 eV inside the conduction band).", "At a charge of 0, it has 4 Si at 2.58 to 2.61 Å, where Ge had 4 Si at 2.39 Å.", "At a charge of +2 it or the atoms near it can rearrange, but the best such structure that was found misses being stable by 0.57 eV where it comes nearest: it has 5 Si at 2.56 to 2.77 Å and 1 Ge at 2.74 Å, where Ge had 4 Si at 2.39 Å (of which 1 Si is now 3.82 Å away), and lies 1.7 Å off the site.", "These energies put the crystal 8 meV per atom above its competing phases of other formulas, which is within the functional's error, so it is taken as level with them, which narrows the chemical potentials' range or fixes them.", "Where Hf has a partly filled d or f shell, its levels are less sure, since r²SCAN misplaces such a shell.", "These numbers aren't settled, and are only for information. With the Fermi level at the valence-band top, the formation energy came out at 4.66 eV at a charge of +2.", "With the Fermi level at the valence-band top, the formation energy is 7.01 eV at a charge of −2, 8.64 eV at −3 and 10.62 eV at −4. By these runs those charges are never stable, and in a larger cell the defect may not keep them.", "The chemical potentials rest on energies at 0 K in r²SCAN, by our DFT code, of the elements, the host and any competing phases, each relaxed within its symmetry and searched for lower magnetic states in small cells. Those phases were picked from lists of known and predicted crystals by earlier calculations and learned potentials' estimates, so one may have been missed. Unmeasured cells that seem to be only the host with a little of the guest weren't counted."], "on HSE06": ["Our DFT code then relaxed the perfect cell and seven of the defect's structures in HSE06, on the same lattice. The perfect cell's atoms hardly moved. The valence-band top and the gap of 0.91 eV are HSE06's by our DFT code for the crystal's own cell, whose atoms were relaxed likewise, but on a k-mesh and with its symmetry kept. That narrowed the gap by 0.01 eV.", "At each structure's end our DFT code searched for a lower electronic state, with the net spin free. The atoms were held in that search, so it can miss a state that is lower only once they have moved. For the states that count it found none more than 0.03 eV lower.", "With r²SCAN, VASP also relaxed the states that are stable or nearly so in a larger supercell, of 96 atoms whose images lie 13.5 Å apart, and corrected them likewise. That changed their energies by +0.21 eV at +1 and +0.15 eV at 0. In that cell they and the perfect crystal were last relaxed with four k-points in place of one, which by itself changed their energies by up to 0.07 eV. One more state was run in that cell, but at a charge of −1, a carrier that was held in the first cell didn't stay localised there by our test, which can be too strict, so its energy is less sure. HSE06 wasn't run in that cell, and its energies at those charges are given the same changes. Any other charge takes the change of the nearest one that was repeated, or of that one's earlier structure where the larger cell chose another.", "The defect is neutral at every Fermi level, with no level found in the gap. No positive state was found to be stable in the gap (though the crossing (+2/0) lies only 0.11 eV inside the valence band). No negative state was found to be stable in the gap (though the crossing (0/−1) lies only 0.38 eV inside the conduction band).", "Counting from the valence-band top, the study from r²SCAN's energies, in HSE06's gap of 0.92 eV on r²SCAN's structure, has no level in the gap.", "At a charge of 0, it has 4 Si at 2.58 to 2.61 Å, where Ge had 4 Si at 2.39 Å.", "At a charge of +2 it can rearrange, but the best such structure that was found misses being stable by 0.22 eV where it comes nearest: it has 5 Si at 2.55 to 2.79 Å and 1 Ge at 2.76 Å, where Ge had 4 Si at 2.39 Å (of which 1 Si is now 3.86 Å away), and lies 1.7 Å off the site.", "The defect's own relaxation in HSE06 gained 0.02 eV at +2, 0.01 eV at +1, 0.00 eV at 0, 0.01 eV at −1, 0.03 eV at −2, 0.02 eV at −3 and 0.02 eV at −4.", "Where Hf has a partly filled d or f shell, its levels are less sure, since its starting structures and spins come from semilocal functionals, and a hybrid too can misplace such a shell."], "on DD-RSH-CAM": ["Our DFT code then relaxed the perfect cell and seven of the defect's structures in DD-RSH-CAM, on the same lattice. The perfect cell's atoms hardly moved. The valence-band top and the gap of 0.86 eV are DD-RSH-CAM's by our DFT code for the crystal's own cell, whose atoms were relaxed likewise, but on a k-mesh and with its symmetry kept. That narrowed the gap by 0.03 eV. DD-RSH-CAM's share of exact exchange falls from 100% at short range to 8% at long range, which is the inverse of the crystal's electronic permittivity, and is half way between at 0.4 Å.", "At each structure's end our DFT code searched for a lower electronic state, with the net spin free. The atoms were held in that search, so it can miss a state that is lower only once they have moved. For the states that count it found none more than 0.03 eV lower.", "With r²SCAN, VASP also relaxed the states that are stable or nearly so in a larger supercell, of 96 atoms whose images lie 13.5 Å apart, and corrected them likewise. That changed their energies by +0.21 eV at +1 and +0.15 eV at 0. In that cell they and the perfect crystal were last relaxed with four k-points in place of one, which by itself changed their energies by up to 0.07 eV. One more state was run in that cell, but at a charge of −1, a carrier that was held in the first cell didn't stay localised there by our test, which can be too strict, so its energy is less sure. DD-RSH-CAM wasn't run in that cell, and its energies at those charges are given the same changes. Any other charge takes the change of the nearest one that was repeated, or of that one's earlier structure where the larger cell chose another.", "The defect is neutral at every Fermi level, with no level found in the gap. No positive state was found to be stable in the gap (though the crossing (+2/0) lies only 0.05 eV inside the valence band). No negative state was found to be stable in the gap (though the crossing (0/−1) lies only 0.34 eV inside the conduction band).", "Counting from the valence-band top, the study from r²SCAN's energies, in HSE06's gap of 0.9 eV, has no level in the gap.", "At a charge of 0, it has 4 Si at 2.59 Å, where Ge had 4 Si at 2.39 Å.", "At a charge of +2 it can rearrange, but the best such structure that was found misses being stable by 0.10 eV where it comes nearest: it has 5 Si at 2.55 to 2.79 Å and 1 Ge at 2.76 Å, where Ge had 4 Si at 2.39 Å (of which 1 Si is now 3.82 Å away), and lies 1.7 Å off the site.", "The defect's own relaxation in DD-RSH-CAM gained 0.01 eV at +2, 0.02 eV at +1, 0.00 eV at 0, 0.01 eV at −1, 0.02 eV at −2, 0.02 eV at −3 and 0.02 eV at −4.", "Where Hf has a partly filled d or f shell, its levels are less sure, since its starting structures and spins come from semilocal functionals, and a hybrid too can misplace such a shell."]}, "run_times": ["HSE06 single point, with a search for lower states, in our DFT code (48 atoms): 65 s on 8 vCPUs (AMD EPYC).", "HSE06 relaxation, with a search for lower states, in our DFT code, 8 runs (48 atoms): 29 to 386 s each on 8 vCPUs (AMD EPYC, Intel Xeon).", "HSE06 band edges of the host in our DFT code (4 atoms): 4 s on 16 vCPUs (AMD EPYC).", "HSE06 relaxation of the host's own cell in our DFT code (4 atoms): 11 s on 8 vCPUs (Intel Xeon).", "HSE06 band edges of the host in our DFT code (4 atoms): 14 s on 8 vCPUs (Intel Xeon).", "DD-RSH-CAM single point, with a search for lower states, in our DFT code (48 atoms): 68 s on 8 vCPUs (AMD EPYC).", "DD-RSH-CAM relaxation, with a search for lower states, in our DFT code, 8 runs (48 atoms): 33 to 452 s each on 8 vCPUs (AMD EPYC, Intel Xeon).", "DD-RSH-CAM band edges of the host in our DFT code (4 atoms): 4 s on 16 vCPUs (AMD EPYC).", "DD-RSH-CAM relaxation of the host's own cell in our DFT code (4 atoms): 11 s on 8 vCPUs (AMD EPYC).", "DD-RSH-CAM band edges of the host in our DFT code (4 atoms): 12 s on 8 vCPUs (Intel Xeon).", "HSE06 single point of a reference in our DFT code, 2 runs (2 atoms): 16 to 21 s each on 8 vCPUs (AMD EPYC).", "r²SCAN single point, with a search for lower states, in our DFT code, 2 runs (48 atoms): 25 to 29 s each on 8 vCPUs (AMD EPYC).", "r²SCAN single point of a reference in our DFT code, 2 runs (2 atoms): 4 to 5 s each on 8 vCPUs (AMD EPYC)."]}